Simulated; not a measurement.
{"formula": "C10H8CdClN3S", "space_group": "P-1", "property": "effective masses", "method": {"name": "r²SCAN+rVV10 without spin–orbit coupling or phonons, as the bare bands' conductivity masses, averaged over each edge's carriers at 300 K", "program": "The DFT code and BoltzTraP2 26.3.1"}, "notes": ["A carrier's mass is the harmonic mean over directions.", "The distance to the next band is the least at one k-point, among the states within 0.1 eV of the edge.", "Values are capped at 50 mₑ. A heavier mass is only rough, and the interpolation's noise can make it far too light.", "Coordinates of k are in the reciprocal axes of the conventional cell.", "The remaining notes are on the crystal's structure and ground state.", "The gap in r²SCAN+rVV10 is typically 20 to 30% too narrow, by our tests."], "caution": "Some of these results are doubtful; see the notes after them.", "structure": {"cell": {"a": 7.318, "b": 8.359, "c": 10.462, "alpha": 105.02, "beta": 98.21, "gamma": 111.93}, "sites": [["Cd", "2i", 0.1358, 0.4003, 0.0998], ["C", "2i", 0.1665, 0.4285, 0.4177], ["C", "2i", 0.2241, -0.0052, 0.4954], ["C", "2i", 0.236, 0.5035, 0.5615], ["C", "2i", 0.243, 0.0352, 0.9981], ["C", "2i", 0.2985, 0.0828, 0.6387], ["C", "2i", 0.3185, 0.0734, 0.4087], ["C", "2i", 0.4058, 0.6679, 0.6205], ["C", "2i", 0.4273, 0.6698, 0.3914], ["C", "2i", 0.47, 0.2471, 0.6959], ["C", "2i", 0.4936, 0.2427, 0.4635], ["N", "2i", 0.2557, 0.1797, 0.0588], ["N", "2i", 0.2577, 0.5074, 0.3361], ["N", "2i", 0.4541, 0.6607, 0.1577], ["H", "2i", 0.0311, 0.2995, 0.3671], ["H", "2i", 0.0897, 0.8646, 0.4528], ["H", "2i", 0.1569, 0.4324, 0.6243], ["H", "2i", 0.2205, 0.0214, 0.7065], ["H", "2i", 0.2596, 0.0068, 0.2982], ["H", "2i", 0.4307, 0.7459, 0.1096], ["H", "2i", 0.4662, 0.73, 0.7311], ["H", "2i", 0.4361, 0.3709, 0.8776], ["S", "2i", 0.2379, 0.838, 0.9153], ["Cl", "2i", 0.0639, 0.3715, 0.8457]], "relaxed_in": "r²SCAN+rVV10", "starting_structure": "a measured one from the Crystallography Open Database"}, "values": {"electron_mass_mₑ": 3.4, "electron_masses_by_direction_mₑ": {"at 16° from the normal to the bc plane": 2.0, "along b": 2.6, "normal to the ab plane": "over 50"}, "electron_density_of_states_mass_mₑ": 3.8, "effective_density_of_conduction_states_at_300_K_per_cm3": 1.9e+20, "conduction_bottom_at": "Γ", "distance_to_the_next_conduction_band_eV": 0.6, "hole_mass_mₑ": 8.4, "hole_masses_by_direction_mₑ": {"at 20° from a": 4.7, "at 10° from [101]": 8.8, "at 5° from the normal to the ac plane": 31}, "hole_density_of_states_mass_mₑ": 9.6, "effective_density_of_valence_states_at_300_K_per_cm3": 7.4e+20, "valence_top_at": "near k = (−0.49, 0.18, 0.48)", "distance_to_the_next_valence_band_eV": 0.0}, "ground_state": {"method": "r²SCAN+rVV10", "program": "dft", "energy_above_hull_meV_per_atom": 213, "magnetic_order": "none"}, "notes_on_the_results": {"notes": ["Electrons, whose edge lies at Γ: 2.02 mₑ at 16° from the normal to the bc plane, 2.64 along b and 86 normal to the ab plane, with a harmonic mean of 3.39. Their density-of-states mass, with all bands and valleys, is 3.81 mₑ. At the edge's own wavevector, the next band lies 0.92 eV higher. Among the states within 0.1 eV of the edge, that vertical distance falls to about 0.60 eV.", "HSE06 puts the valence top at zone-boundary point k = (0, 0.5, 0), so the holes' masses may differ from these."], "on_the_method": {"known_error": "We have no test on bands as narrow as its electrons' and holes', whose masses depend strongly on the functional, and whose real carriers often hop as small polarons."}}, "run_times": {"this_property": ["r²SCAN+rVV10 single point with band energies, 6 runs (48 atoms, 24 k-points): from 12 s (bands at 21 k-points) to 53 s (bands at 320 k-points) on 16 vCPUs (AMD EPYC), summing to 3.2 min.", "BoltzTraP2, band interpolation and Boltzmann transport (48 atoms, 9 bands, 346 irreducible k-points): 9 s on 4 vCPUs (AMD EPYC).", "Together these used 52 vCPU-minutes."]}}